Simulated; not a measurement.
{"formula": "GaSb", "space_group": "F-43m", "property": "an insulator's optical gap, which is its quasiparticle gap less the exciton's binding", "method": {"name": "G₀W₀ with the Wannier–Mott model, starting from the crystal as relaxed in r²SCAN+rVV10", "program": "dft", "as_run": ["Optical gap by G₀W₀, with the Wannier–Mott model in place of the Bethe–Salpeter equation, in the DFT code, from r²SCAN's states on its structure from r²SCAN+rVV10. Spin–orbit coupling, phonons and the ions' screening are left out."], "by_quantity": ["optical gap: G₀W₀ and the Wannier–Mott model, for the lowest exciton, which may be dark or indirect; with the binding by the Wannier–Mott model"], "in_general": "The lowest singlet exciton's binding energy is taken off G₀W₀'s gap from r²SCAN, which copper can make 1 eV too low. Spin–orbit coupling, phonons and the ions' screening are left out. The result missed 45 measured optical gaps above 3 eV by 0.4 eV on average, against HSE06's 0.8. It was 0.3 eV too high in d⁰ and f⁰ oxides under 5 eV, probably partly because our basis is incomplete, and averaged 0.3 too low above 5 eV. The DFT code calculates the quasiparticle levels and solves the equation. Our own scripts extrapolate both in k-points and basis, subtract the binding from the gap, and use the Wannier–Mott formula for an exciton that is too wide.", "caveats": ["No parameter was fitted to measurement, but r²SCAN is G₀W₀'s usual start here because it came nearest to measured gaps in tests, which may have included this crystal."]}, "notes": ["Optical gap by G₀W₀, with the Wannier–Mott model in place of the Bethe–Salpeter equation, in the DFT code, from r²SCAN's states on its structure from r²SCAN+rVV10. Spin–orbit coupling, phonons and the ions' screening are left out."], "values": {"optical_gap_by_G₀W₀_and_the_Wannier–Mott_model_in_eV": "0.92 (with the binding by the Wannier–Mott model)", "energy_of_the_lowest_direct_exciton_by_G₀W₀_and_the_Wannier–Mott_model_in_eV": 0.92, "excess_of_the_least_direct_gap_over_the_band_gap_by_G₀W₀_before_the_exciton_in_eV": 0, "binding_energy_of_the_exciton_that_the_optical_gap_counts_in_eV": "0.0 (by the Wannier–Mott model)", "band_gap_by_G₀W₀_before_the_exciton_in_eV": 0.92, "is_found_to_have_a_dark_or_weak_lowest_exciton_with_no_bright_line_within_0.4_eV_(counted_as_no_if_its_brightness_isn't_calculated)": false}, "structure": {"cell": {"a": 6.104}, "sites": [["Ga", "4a", 0, 0, 0], ["Sb", "4c", 0.25, 0.25, 0.25]], "relaxed_in": "r²SCAN+rVV10", "starting_structure": "a calculated one from the Materials Project"}, "notes_on_the_results": {"notes": ["Band gap by G₀W₀: 0.92 eV, direct, at Γ.", "The bands' curvature at r²SCAN's least direct gap suggests an exciton with a radius of 390 Å, too wide for the equation's k-meshes, so the equation wasn't tried. The Wannier–Mott model stands in, with r²SCAN's masses and an electronic permittivity of 15.17 by perturbation theory. It gives a binding energy of 0.00 eV. The exciton's brightness isn't calculated.", "Optical gap: 0.92 eV, with a numerical error of about 0.07 eV.", "Spin–orbit coupling narrows r²SCAN's gap by 0.22 eV, which isn't included."], "on_the_method": {"caveats": ["The bands' curvature at r²SCAN's least direct gap suggests an exciton with a radius of 390 Å, too wide for the equation's k-meshes, so the equation wasn't tried. The Wannier–Mott model stands in, with r²SCAN's masses and an electronic permittivity of 15.17 by perturbation theory. It gives a binding energy of 0.00 eV."], "uncertainty_of_the_calculation": {"optical gap": "0.07 eV"}}}, "run_times": {"this_calculation": ["G₀W₀@r²SCAN quasiparticle energies with their ground state, 6 runs (2 atoms): from 4 s (2×2×2 k-mesh, 143 bands, 100 eV screening cutoff) to 8.7 min (2×2×2 k-mesh, 1,919 bands, 600 eV screening cutoff) on 4 vCPUs (Intel Xeon), summing to 17 min.", "r²SCAN+rVV10 single point with band energies (2 atoms, 7×7×7 k-mesh, bands at 25 k-points): 3 s on 4 vCPUs (Intel Xeon).", "r²SCAN single point, 2 runs (2 atoms): 2 s (6×6×6 k-mesh) and 2 s (9×9×9 k-mesh) on 4 vCPUs (Intel Xeon).", "r²SCAN single point with band energies, 3 runs (2 atoms): from 2 s (7×7×7 k-mesh, bands at 9 k-points) to 4 s (9×9×9 k-mesh, bands at 53 k-points) on 4 vCPUs (Intel Xeon), summing to 9 s.", "r²SCAN DFPT permittivity and Born charges with their ground state (2 atoms, 11×11×11 k-mesh, 14×14×14 non-uniform k-mesh for the field's response in a reduced basis): 82 s on 4 vCPUs (Intel Xeon).", "r²SCAN+SOC single point with band energies (2 atoms, 7×7×7 k-mesh, with a search for the band edges over many further k-points): 11 s on 4 vCPUs (Intel Xeon).", "Together these used 75 vCPU-minutes."]}}